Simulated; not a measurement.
{"formula": "CsSbClF3", "space_group": "I-42m", "property": "band gap under pressure", "method": {"name": "r²SCAN, from cells of slightly less and more volume with the shape and atoms relaxed, at 0 K", "program": "dft", "known_error": "In our tests of r²SCAN on nine mostly stiff crystals without moments, the gap's dE/d ln V was on average 1.0 eV from the measured one and its dE/dP 7 meV per GPa, though a soft crystal's error per GPa can be many times that."}, "notes": ["The slopes leave out spin–orbit coupling, which can change them.", "The remaining notes are on the crystal's structure and ground state.", "The gap of a halide in r²SCAN is typically 25 to 35% too narrow, by our tests.", "With spin–orbit coupling a gap in r²SCAN is usually too narrow, so it needn't be nearer the real one than the gap without."], "caution": "Some of these results are doubtful; see the notes after them.", "values": {"gap_slope_with_pressure_meV_per_GPa": -48.7, "gap_slope_with_log_volume_eV": 0.76, "least_direct_gap_slope_with_log_volume_eV": 0.33, "hydrostatic_bulk_modulus_GPa": 15.6}, "structure": {"cell": {"a": 9.898, "c": 11.705}, "sites": [["Cs", "4d", 0, 0.5, 0.25], ["Cs", "4e", 0, 0, 0.1964], ["Sb", "8i", 0.2105, 0.2105, 0.459], ["Cl", "8f", 0.2912, 0, 0], ["F", "8i", 0.2209, 0.2209, 0.8148], ["F", "16j", 0.0316, 0.2243, 0.3829]], "relaxed_in": "r²SCAN", "starting_structure": "a measured one from the Crystallography Open Database"}, "ground_state": {"method": "r²SCAN", "program": "dft", "energy_above_hull_meV_per_atom": 0, "band_gap_eV": 4.1, "band_gap_with_spin_orbit_eV": 3.96, "magnetic_order": "none"}, "notes_on_the_results": {"notes": ["With 2% less and more volume (steps of 0.02 in ln V), and the shape and atoms relaxed, the pressure changes by +0.33 and −0.29 GPa, which is a bulk modulus of 15.6 GPa. Each 1% of volume changes a by 0.29% and c by 0.43%.", "The r²SCAN gap changes by −16 meV when squeezed and by +14 meV when stretched, so dE/d ln V is 0.76 eV and dE/dP is −48.7 meV per GPa.", "The least direct gap changes by −8 meV when squeezed and by +5 meV when stretched, so its dE/d ln V is 0.33 eV and its dE/dP is −21.3 meV per GPa.", "A slope of under 1 eV in the volume is within the method's error, so even its sign is unsure."]}, "run_times": {"this_property": ["r²SCAN relaxation in a fixed cell, 7 runs (24 atoms, 4×4×4 k-mesh): from 12 s (1 step) to 37 s (5 steps) on 16 vCPUs (AMD EPYC), summing to 2.2 min.", "r²SCAN single point with band energies, 2 runs (24 atoms, 16 k-points, bands at 30 k-points): 14 s each on 16 vCPUs (AMD EPYC).", "r²SCAN single point with band energies (24 atoms, 16 k-points, bands at 10 k-points): 25 s on 4 vCPUs (AMD EPYC).", "Together these used 45 vCPU-minutes."]}}